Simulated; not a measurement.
{"series": "Loss of SMe from MCl(SMe) as a radical, in the gas", "what_changes": "the central atom, M", "about": "These values are gathered from the members' own records, and the series may have further members that aren't given here. A pair of members is compared in the methods that have both. The methods disagree on it if two put it in opposite orders, each by more than any stated margin, and it's otherwise too close to tell if one is within that margin. Signs are counted likewise. A percentage is null where the mean size is within the margin. Agreement between methods doesn't show that they're right.", "quantities": [{"quantity": "the reaction's enthalpy at 298 K, in kJ/mol", "methods_and_checks": ["Single points, in Gaussian bases, on PBE0-D3(BJ) structures, with shared vibrational and spin–orbit terms. CCSD(T) is in a triple-zeta basis, with MP2's correction to quadruple zeta. A member may never have been made. The check that follows covers only the members that are marked as within it. On 36 measured main-group bond enthalpies (nearly all to H, halogens or alkyls, and none of them to Ga or In), ωB97M-V is off by a mean of 10 kJ/mol (3.1%), and passes the marks that were set beforehand."], "members": [{"member": "MgCl(SMe)", "ωB97M-V": 311.8, "PBE0-D3(BJ)": 293.6, "r²SCAN-D4": 291.9, "ωB97M(2)": 295.7, "CCSD(T)": 306.4}, {"member": "ZnCl(SMe)", "ωB97M-V": 317.5, "PBE0-D3(BJ)": 309.2, "r²SCAN-D4": 309.4, "ωB97M(2)": 320.2, "CCSD(T)": 327.0}, {"member": "SeCl(SMe)", "ωB97M-V": 232.8, "PBE0-D3(BJ)": 241.8, "r²SCAN-D4": 240.6, "ωB97M(2)": 240.3, "CCSD(T)": 234.4}, {"member": "TeCl(SMe)", "note": "TeCl has a degenerate ground state, whose spin–orbit lowering (about 22 kJ/mol to first order) is treated only roughly, and may be missed in part or wholly. Every method shares that error.", "ωB97M-V": 208.9, "PBE0-D3(BJ)": 218.4, "r²SCAN-D4": 214.8, "ωB97M(2)": 217.3, "CCSD(T)": 212.8}], "agreement": {"margin": 4.0, "all methods": {"on_each_member's_sign": {"agree": 4, "disagree": 0}, "on_each_pair's_order": {"agree": 6, "disagree": 0}}, "PBE0-D3(BJ) against ωB97M-V": {"on_each_member's_sign": {"agree": 4, "disagree": 0}, "on_each_pair's_order": {"agree": 6, "disagree": 0}, "mean_difference": -2.0, "mean_absolute_difference_as_percent_of_the_mean_size": 4.2, "mean_absolute_difference_in_changes_between_members_as_percent_of_their_mean_size": 24.8}, "r²SCAN-D4 against ωB97M-V": {"on_each_member's_sign": {"agree": 4, "disagree": 0}, "on_each_pair's_order": {"agree": 6, "disagree": 0}, "mean_difference": -3.58, "mean_absolute_difference_as_percent_of_the_mean_size": 3.9, "mean_absolute_difference_in_changes_between_members_as_percent_of_their_mean_size": 24.0}, "ωB97M(2) against ωB97M-V": {"on_each_member's_sign": {"agree": 4, "disagree": 0}, "on_each_pair's_order": {"agree": 6, "disagree": 0}, "mean_difference": 0.625, "mean_absolute_difference_as_percent_of_the_mean_size": 3.2, "mean_absolute_difference_in_changes_between_members_as_percent_of_their_mean_size": 19.3}, "CCSD(T) against ωB97M-V": {"on_each_member's_sign": {"agree": 4, "disagree": 0}, "on_each_pair's_order": {"agree": 6, "disagree": 0}, "mean_difference": 2.4, "mean_absolute_difference_as_percent_of_the_mean_size": 1.9, "mean_absolute_difference_in_changes_between_members_as_percent_of_their_mean_size": 11.6}}}, {"quantity": "the length of the bond that breaks, in Å", "methods_and_checks": ["Relaxed in PBE0-D3(BJ), in the DFT code. On 33 measured gas-phase bond lengths, PBE0-D3(BJ) is off by a mean of 0.009 Å (0.5%), and passes the marks that were set beforehand."], "members": [{"member": "MgCl(SMe)", "PBE0-D3(BJ)": 2.275}, {"member": "ZnCl(SMe)", "PBE0-D3(BJ)": 2.133}, {"member": "SeCl(SMe)", "PBE0-D3(BJ)": 2.13}, {"member": "TeCl(SMe)", "PBE0-D3(BJ)": 2.326}]}]}